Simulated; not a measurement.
{"title": "Electromigration: the electrons' wind on Al as it jumps into a vacancy of Al4Ca", "method": "Plane-wave PAW DFT, at 570 eV with a Fermi–Dirac smearing of 0.1 eV and no spin–orbit coupling, in a cell of 135 sites at the cold lattice. r²SCAN relaxed this named jump's ends, from shaken starts, and its path, by a nudged elastic band of five images that also tried three routes to the side, and searched its start and top for lower electronic states. Other routes through the crystal weren't searched here. On a spline through that band, and with no further relaxation, 9 images gave self-consistent Hamiltonians on 4×4×4 k-points, which the program projected on s, p and d orbitals on 2×2×2. The highest energy is that of a parabola through the top three. The wind is from our own script, and not from that program. It sets each Hamiltonian into the infinite crystal, solves for the scattered waves at the Fermi level (broadened by 0.06 eV) to all orders, fills them as a current would with one relaxation time for all, and sums their work on the atom and its yielding neighbours. Between images it interpolates the Hamiltonians by a cubic, and takes more points of that wherever the force peaks. PBEsol, RPBE and LAK take the same path, scaled to each one's own volume of the crystal, and start from the same spin state. This is a jump in the bulk, whereas atoms in a thin line mostly move along its boundaries and faces. LAK's energies aren't given.", "our tests": "From cells of 64 sites to ones of 108 or 125, r²SCAN's K changed by 1 to 11% for the own atoms of Al, Cu and Mo, by 9 µΩ·cm (over half of a value near zero) for Rh's, and by 40% for Ni in NiAl. From about 100 sites to twice as many, it changed by 7% for that jump and by 4% for one of Al in CuAl2. Twice as many images changed it by 2% or less for Mn in Cu and Nb in Al3Nb, by 3 and 12 µΩ·cm (17% and nearly all, of values near zero) for Ir in IrAl and Rh in RhSi, and by 6 to 48% for Co in Cu, Rh, Ir, W and Co2Si, whose electronic state seems to switch on the way. A band of 11 images changed it by at most 5% in five crooked jumps, and twice the broadening raised Mo's by 11%. On unrelaxed jumps in PBEsol, a rough second route through the program's own linear response gave the force at the top within about 15% in Cu and Al and 35% in Mo. The single relaxation time is untested, and matters most where electrons and holes nearly cancel.", "lab check": "This method missed its lab check. Against 14 firmly measured effective charges times resistivities, nearly all in noble or simple metals, the main method had the wrong sign in 1 (sodium, whose cold cell distorted), and erred by a factor of 1.7 on average, with a wrong sign counted as tenfold. Against 14 less certain ones it had the wrong sign in 4, and the factor was 3.3. In transition metals its sign was wrong in 3 of 4. Most measurements include the direct force, and laboratories differ severalfold. We found none for Ru, Mo, Rh, Ir, W or a compound.", "host": {"formula": "Al4Ca", "structure": "space group I4/mmm", "space group": "I4/mmm (139)", "a, b and c in r²SCAN, Å": [4.331, 4.331, 11.203]}, "jump": {"sites": "from the Al site 4d to the Al site 4e", "length, Å": 2.65, "in units of a, b and c": [0.0, 0.5, 0.14], "its path, in r²SCAN": "With its copies this jump leads only within layers. By itself it then carries matter only that way, so K along the jump needn't be that of the drift."}, "result": {"about": "K is the current's work over the whole jump, divided by the jump's length, the charge e and the current density. It's negative where the atom is pushed along the electrons' flow, towards the anode, and K over the metal's resistivity is the wind's part of this jump's effective charge Z*. The field's direct force isn't in it. An element's measured Z* combines all the jumps that carry it through the crystal, and a solute's also has the flow of vacancies around it.", "the wind's coefficient K, in µΩ·cm, for a current along the jump": {"r²SCAN": -92, "PBEsol": -88, "RPBE": -92, "LAK": -96}, "K with the Fermi level 0.05 eV lower and higher, in r²SCAN": [-102, -85], "direction": "As calculated, with the current along the jump, the wind pushes it along the electrons' flow in each method, and their range is 9% of their mean. This record's doubts may reach the sign too.", "K for other currents, over the jump's length in their direction, in r²SCAN": {"along c": 30, "across c": -152}, "the size of its mean force at 10 MA/cm², in r²SCAN, eV/µm": 0.092, "the highest energy over the start, with no current, eV": {"r²SCAN": 0.19, "PBEsol": 0.11, "RPBE": 0.13}, "rates": {"about": "The common logarithm of (kT/h) exp(−E/kT), per second, for this jump once the vacancy is there, with the highest energy as E. The prefactor is assumed, so it may be a power of ten or two off. In our tests, larger cells changed such barriers by up to 7%, or by up to about 2.5 powers of ten at 105 °C.", "105 °C": {"r²SCAN": 10.4, "PBEsol": 11.4, "RPBE": 11.2}, "400 °C": {"r²SCAN": 11.7, "PBEsol": 12.3, "RPBE": 12.2}}, "the highest energy over the end, for the jump back, eV": {"r²SCAN": 0.08, "PBEsol": 0.0, "RPBE": 0.02}}, "along the path, in r²SCAN": {"the atom's progress along the jump at each image, Å": [0.23, 0.44, 0.68, 0.93, 1.19, 1.46, 1.73, 1.99, 2.23], "energy at each image, eV": [0.0, 0.03, 0.08, 0.15, 0.19, 0.19, 0.16, 0.12, 0.11], "K in each stretch between images, µΩ·cm": [-95, -106, -121, -132, -152, -159, -127, -68], "its nearest atoms in r²SCAN, Å": {"at the start": ["1 Al at 2.67", "2 Al at 2.68", "2 Al at 2.81", "2 Al at 3.19"], "at the top": ["2 Al at 2.64", "1 Al at 2.91", "2 Al at 3.03", "1 Al at 3.10", "1 Al at 3.12"]}, "the whole defect's resistivity, µΩ·cm per at.%": {"by our script, with Ziman's formula, along the jump": {"at the start": 28.6, "at the middle image": 32.4}, "at the start, as a mean over directions": {"by that formula": 28.6, "by the program's own solver, in r²SCAN": 17.2}}}, "doubts": ["Some of these results are doubtful; see the notes after them."], "series": ["The electrons' wind on the host atoms in conductors for wiring"], "structures, in r²SCAN": {"crystal": {"primitive vectors, Å": [[-4.331, 0.0, 0.0], [0.0, 4.331, 0.0], [2.1655, -2.1655, -5.6017]], "atoms, Å": ["Ca 0 0 0", "Al -2.1655 0 -2.8009", "Al -2.1655 2.1655 -1.2737", "Al 0 0 -4.3281", "Al 0 2.1655 -2.8009"], "supercell, in primitive vectors": [[3, 0, 0], [0, 3, 0], [0, 0, 3]]}, "the jump's two sites, Å": [[-2.1655, -0.0, -2.8009], [-2.1655, 2.1655, -1.2737]], "the atom and its nearest at the start, from its first site": ["Al 0 0.182 0.135", "Al 0.007 -2.104 1.517", "Al 2.119 0.043 -1.492", "Al -2.123 0.043 -1.487", "Al -1.987 2.166 0.131", "Al 1.995 2.164 0.126", "Al -2.158 -2.156 -0.006", "Al 2.173 -2.154 -0.006", "Ca 2.168 -0.002 2.803", "Ca -2.168 -0.003 2.803", "Ca 0.002 2.167 -2.782", "Ca 0.002 -2.148 -2.762", "Al -0.003 4.159 0.132", "Al -0.003 2.16 3.772", "Al 4.315 0.005 -0.006", "Al -4.324 0.006 -0.005", "Al -0.004 -4.327 0.029", "Al -0.005 -2.147 4.081", "Al -2.155 0.009 -4.05", "Al 2.171 0.008 -4.053"], "the atom and its nearest at the top, from its first site": ["Al 0.001 1.019 0.816", "Al 2.211 2.228 0.032", "Al -2.209 2.228 0.035", "Al 0.002 -1.833 1.401", "Al 1.865 0.022 -1.36", "Al -1.865 0.018 -1.356", "Al -0.007 2.089 3.721", "Al -0.005 4.068 0.136", "Ca 2.249 -0.022 2.843", "Ca -2.254 -0.023 2.84", "Ca 0.003 2.221 -2.798", "Al 2.203 -2.196 0.002", "Al -2.195 -2.202 0.001", "Ca 2.17 4.327 2.793", "Ca -2.176 4.328 2.795", "Al 4.263 0.015 -0.03", "Al -4.269 0.016 -0.029", "Al -0.008 -2.154 3.996", "Al 4.353 2.172 1.542"]}, "notes_on_the_results": {"doubts": ["Our script's resistivity of the defect at rest is 66% above that of the program's own solver, so its models or its single relaxation time may not suit this case."]}, "run_times": ["r²SCAN relaxation of the perfect crystal (5 atoms): 16 s on 8 vCPUs (Intel Xeon).", "r²SCAN relaxations and nudged elastic band in the DFT code (134 atoms): 5,200 s on 16 vCPUs (Intel Xeon Platinum 8488C).", "r²SCAN single points along a jump, with their models in local orbitals, in the DFT code (134 atoms): 2,718 s on 32 vCPUs (AMD EPYC).", "PBEsol stresses of the perfect crystal, for its volume, in the DFT code (5 atoms): 29 s on 8 vCPUs (AMD EPYC).", "PBEsol single points along a jump, with their models in local orbitals, in the DFT code (134 atoms): 4,002 s on 32 vCPUs (Intel Xeon).", "RPBE stresses of the perfect crystal, for its volume, in the DFT code (5 atoms): 29 s on 8 vCPUs (AMD EPYC).", "RPBE single points along a jump, with their models in local orbitals, in the DFT code (134 atoms): 3,219 s on 32 vCPUs (Intel Xeon).", "LAK stresses of the perfect crystal, for its volume, in the DFT code (5 atoms): 31 s on 8 vCPUs (AMD EPYC).", "LAK single points along a jump, with their models in local orbitals, in the DFT code (134 atoms): 6,523 s on 32 vCPUs (AMD EPYC 9755).", "r²SCAN residual resistivity in the DFT code (134 atoms): 398 s on 16 vCPUs (Intel Xeon 6975P-C)."]}